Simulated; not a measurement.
{"formula": "AuAlS2", "space_group": "C2/c", "property": "refractive index and optical absorption", "method": {"name": "r²SCAN+rVV10 by independent particles, moved to HSE06's gap, without excitons, local fields, phonons or spin–orbit coupling", "program": "dft", "known_error": "In our tests on 54 crystals with direct gaps over 1.2 eV, it missed the refractive index measured below the gap by 3% on average, while Abbe numbers were about a quarter too high, and absorption near the edge was often only half the measured."}, "notes": ["Local fields would lower the index and the absorption most for light polarised perpendicular to its layers. In our tests on four layered semiconductors, that index less the one within the layers was 0.2 to 0.6 too high, so a large birefringence may be half the real one, and a small one many times too small or of the wrong sign. If p, d or f levels of Au form a band edge, spin–orbit coupling mixes them, which can brighten a weak or forbidden transition, though not one that parity forbids, and can shrink the spread between polarisations.", "The onsets share the error of HSE06's gap. In our tests on 150 semiconductors to which it gave 1 to 4 eV, HSE06 missed the measured gap by 0.3 eV on average, and was up to about 1 eV too narrow in ionic ones.", "Coordinates of k are in the reciprocal axes of the conventional cell.", "The remaining notes are on the crystal's structure and ground state.", "The gap in r²SCAN+rVV10 is typically 20 to 30% too narrow, by our tests.", "With spin–orbit coupling a gap in r²SCAN+rVV10 is usually too narrow, so it needn't be nearer the real one than the gap without."], "caution": "Some of these results are doubtful; see the notes after them.", "values": {"refractive_index_at_long_wavelengths": 2.2, "electronic_permittivity": 4.85, "refractive_index_at_589_nm": 2.29, "refractive_index_at_589_nm_by_polarisation": {"along b": 2.14, "at 15° from c": 2.23, "at 16° from a": 2.49}, "birefringence_at_long_wavelengths": 0.319, "birefringence_at_589_nm": 0.348, "abbe_number": 19, "onset_of_direct_absorption_at_1_per_μm_eV": 3.87, "onset_above_band_gap_eV": 0.26, "onset_of_direct_absorption_at_10_per_μm_eV": 4.25, "direct_absorption_at_589_nm_per_μm": 0, "efficiency_of_an_ideal_solar_cell_0.5_μm_thick_by_direct_absorption_percent": 0.1}, "structure": {"cell": {"a": 7.744, "b": 10.237, "c": 5.894, "beta": 120.46}, "sites": [["Au", "4e", 0, 0.0834, 0.25], ["Al", "4e", 0, 0.4859, 0.25], ["S", "8f", 0.1714, 0.3758, 0.6325]], "relaxed_in": "r²SCAN+rVV10", "starting_structure": "a calculated one from the Alexandria database"}, "ground_state": {"method": "r²SCAN+rVV10", "program": "dft", "energy_above_hull_meV_per_atom": 159, "magnetic_order": "none"}, "notes_on_the_results": {"notes": ["Every transition is moved up by 0.76 eV, which makes the least direct gap 3.81 eV, as in HSE06. The band gap in HSE06 is 3.61 eV, and without phonons nothing is absorbed between the two.", "The transition across r²SCAN+rVV10's least direct gap, at a point near k = (0.62, 0, 0.02), is weak: its Kane energy 2|p|²/m is 0.11 eV, as a mean over polarisations. The first transition at that point whose mean Kane energy is 1 eV or more lies 1.37 eV higher.", "Some polarisation reaches 1 per μm at 3.85 eV, and at 4.04 eV all of them do, a spread of 0.19 eV. The first polarisation lies at 9° from c and the last nearly perpendicular to the bc plane, 85° apart.", "Up to 11 eV, the mean ε₂, smoothed by 0.1 eV, has a peak of 8.7 at 6.3 eV.", "Spin–orbit coupling, which is left out, narrows the least direct gap by 0.12 eV, and may move the onsets by as much.", "The remaining notes are on the crystal's structure and ground state.", "The crystal's relaxation began in space group P-1 with 8 atoms in the primitive cell, and ended within 0.03 Å of the higher symmetry of space group C2/c.", "The crystal lies 159 meV per atom above another structure of this formula, one from OQMD in space group R-3m."]}, "run_times": {"this_property": ["HSE06 single point with band energies (8 atoms, 60 k-points, bands at 9 k-points): 9 s on 16 vCPUs (AMD EPYC).", "r²SCAN+rVV10 single point with independent-particle optics (8 atoms, 96 k-points, 24-point k-mesh for the optics, 72 bands, k·p interpolation between the k-points): 62 s on 4 vCPUs (Intel Xeon).", "r²SCAN+rVV10 single point with independent-particle optics (8 atoms, 96 k-points, 1 k-point for the optics, 17 empty bands): 38 s on 4 vCPUs (Intel Xeon).", "Together these used 9.1 vCPU-minutes."]}}